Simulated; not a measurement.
{"formula": "MgZnS2", "space_group": "Pmc2_1", "property": "Seebeck coefficient against doping and temperature", "of": {"carriers": "electrons"}, "method": {"name": "Boltzmann equation at a constant relaxation time, on r²SCAN's bands with spin–orbit coupling", "program": "The DFT code and BoltzTraP2 26.3.1", "known_error": "In our only tests with gaps over 1 eV in r²SCAN, on three oxides and TiCoSb, whose gaps reach 2.2 eV, it fell short of all 14 measured coefficients, typically by a third."}, "notes": ["BoltzTraP2 interpolated the bands from 136 k-points that symmetry leaves distinct, and misses further points near the edges by about 1 meV.", "Each mass is that of one parabolic band with as many electrons and the same conductivity or Seebeck coefficient.", "The values without an axis are for grains of all orientations side by side.", "While one sign of carrier conducts, the coefficient depends on how the relaxation time changes with energy, and not on its length. The second set of values has scattering in proportion to the density of states, which in doped crystals missed measurements by more, nearly always falling short, and sometimes had the wrong sign.", "The highest power factor is sought among the dopings of 10¹⁷ to 10²¹ per cm³ that give the coefficient the carriers' own sign, and leave the Fermi level within 0.5 eV of the gap.", "Doping only moves the Fermi level in the static crystal's bands, which is crude at 10²¹ per cm³. Phonon drag and polarons are left out, and whether the crystal can be so doped or so heated isn't calculated.", "The remaining notes are on the crystal's structure and ground state.", "The gap in r²SCAN is typically 20 to 30% too narrow, by our tests."], "caution": "Some of these results are doubtful; see the notes after them.", "structure": {"cell": {"a": 3.906, "b": 6.795, "c": 6.368}, "sites": [["Mg", "2a", 0, 0.1708, 0], ["Zn", "2b", 0.5, 0.336, 0.5], ["S", "2a", 0, 0.1737, 0.3853], ["S", "2b", 0.5, 0.3434, 0.8679]], "relaxed_in": "r²SCAN", "starting_structure": "a calculated one from the Alexandria database"}, "values": {"net_doping_per_cm3": [1e+18, 1e+19, 1e+20, 1e+21], "seebeck_coefficient_microvolt_per_K": {"300 K": [-314, -137, -36, null], "600 K": [-405, -214, -72, null], "900 K": [-460, -266, -105, null]}, "seebeck_coefficient_with_scattering_by_density_of_states_microvolt_per_K": {"300 K": [-265, -99, -18, null], "600 K": [-353, -167, -38, null], "900 K": [-404, -212, -58, null]}, "seebeck_coefficient_by_axis_microvolt_per_K": {"a": {"300 K": [-315, -137, -37, null], "600 K": [-406, -216, -74, null], "900 K": [-462, -268, -109, null]}, "b": {"300 K": [-314, -136, -36, null], "600 K": [-404, -214, -71, null], "900 K": [-459, -265, -104, null]}, "c": {"300 K": [-314, -136, -35, null], "600 K": [-403, -213, -70, null], "900 K": [-457, -263, -100, null]}}, "conductivity_over_relaxation_time_1e18_per_ohm_m_s": {"300 K": [0.11, 1.1, 9.4, null], "600 K": [0.11, 1.0, 9.2, null], "900 K": [0.1, 1.0, 9.0, null]}, "conductivity_over_relaxation_time_by_axis_1e18_per_ohm_m_s": {"a": {"300 K": [0.13, 1.3, 11, null], "600 K": [0.12, 1.2, 11, null], "900 K": [0.12, 1.2, 11, null]}, "b": {"300 K": [0.1, 0.98, 8.4, null], "600 K": [0.096, 0.94, 8.3, null], "900 K": [0.091, 0.9, 8.0, null]}, "c": {"300 K": [0.1, 1.0, 8.6, null], "600 K": [0.099, 0.97, 8.4, null], "900 K": [0.093, 0.92, 8.1, null]}}, "fermi_level_above_the_conduction_band_bottom_eV": {"300 K": [-0.03, 0.06, 0.29, null], "600 K": [-0.11, 0.02, 0.28, null], "900 K": [-0.22, -0.03, 0.26, null]}, "conductivity_mass_in_electron_masses": {"300 K": [0.25, 0.26, 0.3, null], "600 K": [0.26, 0.27, 0.3, null], "900 K": [0.28, 0.28, 0.31, null]}, "seebeck_mass_in_electron_masses": {"300 K": [0.25, 0.25, 0.26, null], "600 K": [0.25, 0.25, 0.27, null], "900 K": [0.26, 0.26, 0.27, null]}, "highest_power_factor_over_relaxation_time_1e10_W_per_m_K2_s": {"300 K": 2.0, "600 K": 5.6, "900 K": 10}, "doping_at_that_power_factor_per_cm3": {"300 K": 1e+19, "600 K": 3e+19, "900 K": 6e+19}, "seebeck_coefficient_at_that_power_factor_microvolt_per_K": {"300 K": -129, "600 K": -135, "900 K": -136}, "gap_of_these_bands_eV": 3.29}, "ground_state": {"method": "r²SCAN", "program": "dft", "energy_above_hull_meV_per_atom": 26, "magnetic_order": "none"}, "notes_on_the_results": {"notes": ["The bands have a gap of 3.29 eV, against a gap of 3.31 eV without spin–orbit coupling.", "Within 0.3 eV of their bottom, the conduction bands have minima at Γ (one valley).", "A null Seebeck coefficient at one doping is where the Fermi level would lie over 0.5 eV beyond the gap, which wasn't calculated."]}, "run_times": {"this_property": ["r²SCAN+SOC single point with band energies, 3 runs (8 atoms, 54 k-points): from 9 s (bands at 33 k-points) to 12 s (bands at 71 k-points) on 16 vCPUs (AMD EPYC), summing to 32 s.", "BoltzTraP2, band interpolation and Boltzmann transport (8 atoms, 18 bands, 136 irreducible k-points): 6 s on 4 vCPUs (Intel Xeon).", "BoltzTraP2, band interpolation and search for valleys (8 atoms, 18 bands, 136 irreducible k-points): 3 s on 4 vCPUs (Intel Xeon).", "Together these used 9.1 vCPU-minutes."]}}